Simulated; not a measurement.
{"formula": "Sr2CuAu3Zn4", "space_group": "P-4m2", "property": "relaxed structure and formation energy", "method": {"name": "r²SCAN", "program": "our DFT code", "known_error": "On alloys and other crystals with few anions or none in our tests, it missed measured formation enthalpies by 0.05 eV per atom and volumes by 1.5% on average. Its competing phases and elements may have used any of our builds. Put on one zero, their energies agreed within 0.13 meV per atom in nine of ten, but about one magnetic run in fifty ended in another state."}, "notes": ["A learned potential took the relaxation's first steps, and DFT finished it. No distortion of lower symmetry was looked for, except any that an order of spins or orbitals brings, so the crystal may be unstable against one.", "The values with spin–orbit coupling rest on a further run, with no atom moved. All the others leave it out. In our tests on six compounds, our DFT code and VASP differed by 0.01 eV per atom on average in the coupling's effect on the formation energy.", "The hull is built from a list of measured and predicted phases of these elements, in the same method. Most of those were relaxed by a learned potential and then loosely by DFT, which in a few left the potential's cell as it was.", "In our tests the cohesive energies of 22 transition metals missed by 0.4 eV per atom on average, and a compound carries its elements' errors in proportion.", "The states at the Fermi level are averaged over about 0.1 eV.", "A label such as Au1 counts that element's sites, in the structure's order.", "The formation energy is relative to fcc Sr (ferromagnetic in r²SCAN, unlike the real metal; the moments lower that metal by about 8 meV per Sr atom), fcc Cu, fcc Au and hcp Zn.", "Our list of phases has no other structure of this formula, so none was compared."], "values": {"formation_energy_eV_per_atom": -0.455, "energy_above_hull_meV_per_atom": 35, "cohesive_energy_eV_per_atom": 2.82, "band_gap_eV": 0.0, "states_at_fermi_level_per_eV_per_atom": 0.41, "unenhanced_sommerfeld_coefficient_mJ_per_K2_per_mol_of_atoms": 0.96, "density_g_per_cm3": 8.77, "volume_Å3_per_atom": 20.66, "magnetic_order": "none", "formation_energy_with_spin_orbit_eV_per_atom": -0.467, "band_gap_with_spin_orbit_eV": 0.0, "states_at_fermi_level_with_spin_orbit_per_eV_per_atom": 0.4, "dimensions_of_bonding": 3, "is_polar": false, "nearest_neighbours_Å": {"Au–Zn": 2.54, "Cu–Zn": 2.54, "Sr–Cu": 3.34}, "neighbours": {"Sr": "2 Cu at 3.34 Å, 6 Au (2 at 3.34 and 4 at 3.43 Å) and 9 Zn (8 at 3.45 and 1 at 3.63 Å)", "Cu": "4 Zn at 2.54 Å, 4 Au at 3.19 Å and 4 Sr at 3.34 Å", "Au1": "4 Zn at 2.54 Å, 4 Cu at 3.19 Å and 4 Sr at 3.34 Å", "Au2": "5 Zn (1 at 2.57 and 4 at 2.62 Å) and 4 Sr at 3.43 Å", "Zn1 and Zn2": "4 Au at 2.62 Å, 4 Zn at 3.19 Å and 4 Sr at 3.45 Å", "Zn3": "2 Cu at 2.54 Å, 3 Au (2 at 2.54 and 1 at 2.57 Å) and 5 Sr (4 at 3.45 and 1 at 3.63 Å)"}, "lowest_mixture_of_other_formulas": [{"formula": "Sr3Au4Zn4", "space_group": "Immm", "share_of_atoms": 0.55, "formation_energy_eV_per_atom": -0.598, "structure_is_from": "OQMD"}, {"formula": "SrAu2Zn2", "space_group": "I4/mmm", "share_of_atoms": 0.25, "formation_energy_eV_per_atom": -0.558, "structure_is_from": "OQMD"}, {"formula": "Cu5Zn8", "space_group": "I-43m", "share_of_atoms": 0.137, "formation_energy_eV_per_atom": -0.126, "structure_is_from": "the Materials Project"}, {"formula": "Cu3Zn", "space_group": "Pm-3m", "share_of_atoms": 0.063, "formation_energy_eV_per_atom": -0.076, "structure_is_by_analogy": true}], "energy_above_that_mixture_meV_per_atom": 35}, "structure": {"cell": {"a": 4.512, "c": 10.148}, "sites": [["Sr", "2g", 0, 0.5, 0.243], ["Cu", "1a", 0, 0, 0], ["Au", "1b", 0.5, 0.5, 0], ["Au", "2g", 0, 0.5, 0.632], ["Zn", "1c", 0.5, 0.5, 0.5], ["Zn", "1d", 0, 0, 0.5], ["Zn", "2g", 0, 0.5, 0.8853]], "relaxed_in": "r²SCAN", "before_relaxation": {"source": "a calculated one from the Alexandria database", "space_group": "P-4m2", "cell": {"a": 4.517, "c": 10.556}, "sites": [["Sr", "2g", 0, 0.5, 0.2431], ["Cu", "1a", 0, 0, 0], ["Au", "1b", 0.5, 0.5, 0], ["Au", "2g", 0, 0.5, 0.6352], ["Zn", "1c", 0.5, 0.5, 0.5], ["Zn", "1d", 0, 0, 0.5], ["Zn", "2g", 0, 0.5, 0.8819]]}}, "notes_on_the_results": {"notes": ["No lower state came from starting with parallel spins."]}, "run_times": {"relaxation_and_ground_state": ["The learned potential PET-MAD, first guess at the structure, which DFT may not use (10 atoms): 13 s on 4 vCPUs (Intel Xeon).", "Our DFT code, r²SCAN single point, 5 runs (10 atoms): from 16 s (75 k-points, spin-polarised) to 30 s (192 k-points, spin-polarised, light settings) on 4 vCPUs (AMD EPYC), summing to 2.0 min.", "Our DFT code, r²SCAN relaxation, 2 runs (10 atoms): 16 s (196 k-points, 6 steps) and 23 s (432 k-points, 7 steps) on 16 vCPUs (AMD EPYC).", "Our DFT code, r²SCAN single point with band energies (10 atoms, 216 k-points, bands at 121 k-points): 16 s on 16 vCPUs (AMD EPYC).", "Our DFT code, r²SCAN single point with density of states (10 atoms, 147 k-points, 1,176-point k-mesh for the density of states): 18 s on 16 vCPUs (AMD EPYC).", "Our DFT code, r²SCAN+SOC single point with density of states (10 atoms, 147 k-points, 1,176-point k-mesh for the density of states): 48 s on 16 vCPUs (AMD EPYC).", "Together these used 41 vCPU-minutes."]}}